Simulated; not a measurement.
{"formula": "Zn5TeSe4", "space_group": "I-4m2", "property": "band gap under pressure", "method": {"name": "r²SCAN, from cells of slightly less and more volume with the shape and atoms relaxed, at 0 K", "program": "dft", "known_error": "In our tests of r²SCAN on nine mostly stiff crystals without moments, the gap's dE/d ln V was on average 1.0 eV from the measured one and its dE/dP 7 meV per GPa, though a soft crystal's error per GPa can be many times that."}, "notes": ["The slopes leave out spin–orbit coupling, which can change them.", "The remaining notes are on the crystal's structure and ground state.", "The gap in r²SCAN is typically 20 to 30% too narrow, by our tests.", "With spin–orbit coupling a gap in r²SCAN is usually too narrow, so it needn't be nearer the real one than the gap without."], "values": {"gap_slope_with_pressure_meV_per_GPa": 62.1, "gap_slope_with_log_volume_eV": -3.82, "least_direct_gap_slope_with_log_volume_eV": -3.82, "hydrostatic_bulk_modulus_GPa": 61.6}, "structure": {"cell": {"a": 4.078, "c": 28.681}, "sites": [["Zn", "2a", 0, 0, 0], ["Zn", "4e", 0, 0, 0.1937], ["Zn", "4e", 0, 0, 0.4033], ["Te", "2c", 0, 0.5, 0.25], ["Se", "4f", 0, 0.5, 0.0483], ["Se", "4f", 0, 0.5, 0.6451]], "relaxed_in": "r²SCAN", "starting_structure": "a calculated one from the Materials Project"}, "ground_state": {"method": "r²SCAN", "program": "dft", "energy_above_hull_meV_per_atom": 15, "band_gap_eV": 1.58, "band_gap_with_spin_orbit_eV": 1.37, "magnetic_order": "none"}, "notes_on_the_results": {"notes": ["With 2% less and more volume (steps of 0.02 in ln V), and the shape and atoms relaxed, the pressure changes by +1.29 and −1.18 GPa, which is a bulk modulus of 61.6 GPa. Each 1% of volume changes a by 0.33% and c by 0.34%.", "The r²SCAN gap changes by +77 meV when squeezed and by −76 meV when stretched, so dE/d ln V is −3.82 eV and dE/dP is 62.1 meV per GPa.", "The gap stays direct, so the least direct gap has nearly the same slope."]}, "run_times": {"this_property": ["r²SCAN relaxation in a fixed cell, 5 runs (10 atoms, 243 k-points): from 8 s (1 step) to 15 s (3 steps) on 16 vCPUs (AMD EPYC), summing to 57 s.", "r²SCAN single point with band energies, 3 runs (10 atoms, 49 k-points, bands at 34 k-points): 20 to 21 s each on 4 vCPUs (AMD EPYC), summing to 61 s.", "Together these used 19 vCPU-minutes."]}}